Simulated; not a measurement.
{"formula": "Rh4ZnAl3", "space_group": "I4/mmm", "property": "orbital make-up of the electronic states", "method": {"name": "r²SCAN, with Löwdin's projections of the states", "program": "our DFT code", "known_error": "In our tests on 61 crystals, our DFT code and VASP agreed within 0.05 eV on a centre and 1 point on a share nine times in ten, but another choice of orbitals often changes a share by 10 to 60% of itself, and typically moves a centre by 0.1 eV, or by 0.3 for an early metal's d and 0.7 for a metal's p."}, "notes": ["Our DFT code projects the states on free atoms' orbitals, made orthogonal by Löwdin's method, and our own script averages over energy, so counts and shares are approximate.", "A shell's centre is the mean energy of the middle 80% of its filled states, over all its element's atoms, and its marks are the means around their 10% and 90% points. Its count includes its share of the bonds, so a formally empty shell has one too.", "In our tests against measurement (in arXiv:1505.05245 and arXiv:2007.11150), r²SCAN put the d states of Zn and Cd 1.6 to 3.2 eV too high.", "Energies are from the Fermi level, and states are counted down to −12 eV, or −17 for Zn 3d and Al 3p. A shell may have gaps between its marks, so its centre is a mean and needn't be a level. Weight in a distant band can pull a mark far out, and the centre too.", "Densities of states are of both spins, and are converged to about 5%, except beside narrow peaks and in dips. Those at the Fermi level are averaged over about 0.1 eV, so beside a steep edge they take in its tail.", "The rest of the states lies in shells that aren't named, such as most elements' outer s, or in no orbital, as between the atoms. Most metals' empty p shells aren't projected on, so their neighbours' counts and shares take in part of that weight."], "structure": {"cell": {"a": 4.209, "c": 11.913}, "sites": [["Rh", "8g", 0, 0.5, 0.1264], ["Zn", "2a", 0, 0, 0], ["Al", "2b", 0, 0, 0.5], ["Al", "4e", 0, 0, 0.2484]], "relaxed_in": "r²SCAN", "starting_structure": "a guess, made by putting other elements into another crystal's structure, and relaxing or resizing it with learned potentials"}, "values": {"filled_shells": {"Rh 4d": {"electrons_per_atom": 8.6, "centre_eV": -2.95, "lower_mark_eV": -5.4, "upper_mark_eV": -1.3}, "Zn 3d": {"electrons_per_atom": 10.0, "centre_eV": -7.3, "lower_mark_eV": -7.6, "upper_mark_eV": -6.1}, "Al 3p": {"electrons_per_atom": 2.1, "centre_eV": -4.34, "lower_mark_eV": -7.6, "upper_mark_eV": -1.4}}, "states_at_the_fermi_level_per_eV_per_atom": 0.18, "mean_states_per_eV_per_atom_in_ranges_from_the_fermi_level": {"−1.5 to 0 eV": 0.47, "−0.3 to 0 eV": 0.19, "0 to 0.3 eV": 0.14, "0 to 1.5 eV": 0.32}, "shares_at_the_fermi_level_percent": {"Rh 4d": 68, "Al 3p": 19, "Zn 3d": 1, "the rest": 12}, "states_at_the_fermi_level_per_eV_per_atom_of_its_element": {"Rh 4d": 0.24, "Zn 3d": 0.009, "Al 3p": 0.088}}, "ground_state": {"method": "r²SCAN", "program": "our DFT code", "energy_above_hull_meV_per_atom": 0, "magnetic_order": "none"}, "notes_on_the_results": {"notes": ["Within 1.5 eV of the Fermi level the density of states, per eV and atom and averaged over about 0.1 eV, is highest (1.26) at the lower end of that range. Within 1.5 eV of the Fermi level it is lowest (0.13) at +0.20 eV."]}, "run_times": {"this_property": ["Our DFT code, r²SCAN single point with density of states (8 atoms, 9×9×9 k-mesh, 17×17×17 k-mesh for the density of states): 14 s on 16 vCPUs (AMD EPYC)."]}}